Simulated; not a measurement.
{"formula": "CuGaS2", "space_group": "I-42d", "property": "the phonon spectrum, its stability, and the vibrational entropy and zero-point energy", "method": {"name": "harmonic phonons, starting from the crystal as relaxed in r²SCAN", "program": "dft", "settings": {"functional": "PBEsol"}, "run_in": "PBEsol", "as_run": ["The crystal was first relaxed again in that method, from 18.59 to 18.27 Å³ per atom.", "The LO–TO splitting is from Born charges and ε∞ found by perturbation theory with PBEsol."], "by_quantity": ["standard entropy: PBEsol, harmonic, at 298 K, on the crystal relaxed again in that", "heat capacity: PBEsol, harmonic, at constant volume, at 298 K, on the crystal relaxed again in that", "highest phonon at Γ without LO–TO splitting: PBEsol, harmonic, on the crystal relaxed again in that"], "in_general": "Force constants come from frozen waves, after relaxing the crystal again if the functional is another, and the LO–TO splitting from Born charges. Anharmonicity is left out, so a structure that heat keeps stable can have imaginary modes. Soft modes depend strongly on the cell, and therefore on the functional. Nine in ten simple crystals' entropies lie within 6% of measured ones (76 tests; CRC Handbook; Robie and Hemingway, 1995). The DFT code gives the forces and Born charges. Our own scripts find the force constants and frequencies at the calculated wavevectors. phonopy interpolates between them, and the scripts sum over its modes."}, "notes": ["Harmonic phonons with PBEsol, by frozen waves at 4 distinct wavevectors, interpolated by phonopy from a superlattice that is at least 10 Å across. The crystal was first relaxed again in that method, from 18.59 to 18.27 Å³ per atom. The LO–TO splitting is from Born charges and ε∞ found by perturbation theory with PBEsol.", "Dispersion: every mode's frequency in cm⁻¹ along three lines from Γ, in the reciprocal axes of the conventional cell, up to the wave that doubles the primitive cell. A point with * is interpolated. At ζ = 0 the modes have the field of a long wave along that line."], "structure": {"cell": {"a": 5.319, "c": 10.513}, "sites": [["Cu", "4a", 0, 0, 0], ["Ga", "4b", 0, 0, 0.5], ["S", "8d", 0.2501, 0.25, 0.125]], "relaxed_in": "r²SCAN", "starting_structure": "a measured one from the Crystallography Open Database"}, "values": {"has_no_imaginary_phonon_by_PBEsol": true, "lowest_optical_phonon_at_Γ_(negative_if_imaginary)_by_PBEsol_in_cm⁻¹": 84, "highest_phonon_at_Γ_without_the_LO_shift_by_PBEsol_in_cm⁻¹": 357, "lowest_phonon_among_the_waves_that_double_the_cell_(negative_if_imaginary)_by_PBEsol_in_cm⁻¹": 68, "most_imaginary_phonon_(negative_or_0_if_there_is_none)_by_PBEsol_in_cm⁻¹": 0, "top_of_the_phonon_spectrum_by_PBEsol_in_cm⁻¹": 381, "mean_phonon_frequency_by_PBEsol_in_cm⁻¹": 218, "ratio_of_the_lowest_phonon_gap's_upper_edge_to_its_lower_(1_if_there_is_no_gap)_by_PBEsol": 1.36, "zero-point_energy_by_PBEsol_in_meV_per_atom": 40.6, "vibrational_entropy_at_298_K_by_PBEsol_in_J/(K·mol_of_atoms)": 29.2, "harmonic_heat_capacity_at_298_K_by_PBEsol_in_J/(K·mol_of_atoms)": 22.3}, "notes_on_the_results": {"notes": ["Structure in PBEsol: {\"group\": \"I-42d\", \"cell\": {\"a\": 5.28, \"c\": 10.484}, \"sites\": [[\"Cu\", \"4a\", 0, 0, 0], [\"Ga\", \"4b\", 0, 0, 0.5], [\"S\", \"8d\", 0.2454, 0.25, 0.125]]} Neighbours: Cu has 4 S at 2.27 Å [CuS₄ tetrahedron]. Ga has 4 S at 2.30 Å [GaS₄ tetrahedron]. S has 2 Cu at 2.27 Å and 2 Ga at 2.30 Å. The shortest Cu–Cu distance is 3.72 Å, Cu–Ga 3.72 Å and Ga–Ga 3.72 Å.", "Stability: no mode is imaginary at the wavevectors that were calculated, and the interpolation finds none between them, though it can miss a weak instability to a uniform strain.", "At Γ the optical modes are at 84 (×2), 101, 110, 118 (×2), 174 (×2), 198, 268, 280 (×2), 305, 310, 329 (×2), 340, 348 (×2), 354 and 357 cm⁻¹. That is without the field of a longitudinal wave, with which the highest is 381 cm⁻¹. No mode elsewhere is higher.", "On the zone's boundary, where a wave doubles the cell, the lowest mode at each point is 68 cm⁻¹ at q = (1/2, 1/2, 0), 73 cm⁻¹ at q = (1/2, 0, 1/2) and 73 cm⁻¹ at q = (0, 0, 1). The softest has 60% of its kinetic energy on Cu, 24% on S and 16% on Ga. Cu moves furthest. Here q is in the reciprocal axes of the conventional cell.", "Branches, with each element's share of their kinetic energy: 12 from 0 to 198 cm⁻¹ (45% Cu, 38% Ga, 17% S); 12 from 268 to 381 cm⁻¹ (83% S, 12% Ga). The gap between them is 70 cm⁻¹ wide, and the frequency of its upper edge is 1.36 times that of its lower edge.", "The mean frequency is 218 cm⁻¹. By element it is 128 for Cu, 177 for Ga and 285 for S. At 298 K the root-mean-square displacement along one axis, averaged over all directions, is 0.113 Å for Cu, 0.091 Å for Ga and 0.089 Å for S.", "The zero-point energy is 40.6 meV per atom, and the vibrational free energy, with it, is −4 meV per atom at 298 K, −124 at 600 K and −341 at 1000 K. At 298 K the entropy is 29.2 and the heat capacity at constant volume 22.3 J/(K·mol of atoms), which is 90% of 3R. These leave out anharmonicity and thermal expansion.", "Along (ζ, 0, 0), ζ = 0: 0 (×3), 84 (×2), 101, 110, 118 (×2), 174 (×2), 198, 268, 280, 288, 305, 310, 329, 340, 341, 348, 354, 357, 363; ζ = 1/4*: 45, 53, 76, 86, 86, 97, 108, 116, 118, 172, 174, 192, 270, 285, 286, 301, 307, 322, 337, 344, 353, 355, 358, 363; ζ = 1/2*: 74, 79, 80, 81, 100, 106, 112, 112, 137, 163, 172, 184, 274, 287, 291, 292, 304, 318, 337, 341, 356, 358, 361, 362; ζ = 3/4*: 75, 80, 80, 88, 93, 97, 101, 103, 150, 152, 177, 183, 278, 284, 290, 292, 314, 324, 338, 342, 351, 354, 361, 361; ζ = 1: 73 (×2), 81 (×2), 91 (×2), 94 (×2), 146 (×2), 184 (×2), 281 (×2), 289 (×2), 333 (×2), 337 (×2), 343 (×2), 363 (×2).", "Along (ζ, ζ, 0), ζ = 0: as above; ζ = 1/8*: 29, 36, 60, 84, 87, 99, 108, 116, 118, 173, 174, 195, 269, 281, 289, 303, 308, 325, 339, 343, 350, 351, 357, 367; ζ = 1/4*: 51, 67, 82, 84, 93, 104, 105, 112, 115, 171, 175, 190, 272, 281, 288, 298, 310, 322, 338, 344, 348, 353, 360, 366; ζ = 3/8*: 66, 73, 75, 82, 86, 87, 100, 113, 141, 168, 179, 186, 274, 280, 287, 291, 318, 323, 339, 340, 349, 352, 358, 359; ζ = 1/2: 68 (×2), 73 (×2), 79 (×2), 108 (×2), 160 (×2), 183 (×2), 277 (×2), 288 (×2), 326 (×2), 338 (×2), 349 (×2), 357 (×2).", "Along (0, 0, ζ), ζ = 0: 0 (×3), 84 (×2), 103, 110, 118 (×2), 174 (×2), 198, 280 (×2), 284, 305, 310, 329 (×2), 340, 348 (×2), 354, 381; ζ = 1/4*: 23 (×2), 42, 84 (×2), 102, 109, 115 (×2), 176 (×2), 194, 281 (×2), 283, 304, 313, 330 (×2), 337, 347 (×2), 356, 379; ζ = 1/2*: 45 (×2), 79, 83 (×2), 101, 104, 108 (×2), 180 (×2), 184, 281 (×2), 283, 302, 320, 332 (×2), 335, 346 (×2), 359, 375; ζ = 3/4*: 64 (×2), 81 (×2), 93, 98, 98 (×2), 119, 168, 183 (×2), 281 (×2), 285, 296, 328, 335, 335 (×2), 344 (×2), 360, 368; ζ = 1: 73 (×2), 81 (×2), 91 (×2), 94 (×2), 146 (×2), 184 (×2), 281 (×2), 289 (×2), 333 (×2), 337 (×2), 343 (×2), 363 (×2)."]}, "run_times": {"this_calculation": ["PBEsol single point, 4 runs (8 atoms): from 2 s (75 k-points) to 7 s (8×8×8 k-mesh) on 4 vCPUs, summing to 18 s.", "PBEsol single point, 31 runs: from 7 s (8 atoms, 8×8×8 k-mesh) to 2.7 min (16 atoms, 256 k-points) on 16 vCPUs, summing to 20 min.", "PBEsol relaxation (8 atoms, 147 k-points, 6 steps): 64 s on 4 vCPUs (Intel Xeon).", "PBEsol single point with band energies, 2 runs (8 atoms, 147 k-points): 12 s (bands at 3 k-points) and 30 s (bands at 90 k-points) on 4 vCPUs (Intel Xeon).", "PBEsol DFPT permittivity and Born charges with their ground state (8 atoms, 147 k-points, 3,264-point non-uniform k-mesh for the field's response in a reduced basis): 3.4 min on 32 vCPUs (Intel Xeon).", "phonopy, phonon spectrum and thermal properties from given force constants (8 atoms): 2 s on 4 vCPUs (AMD EPYC).", "phonopy, phonon dispersion from given force constants (8 atoms): 1 s on 4 vCPUs (AMD EPYC).", "Together these used 7.4 vCPU-hours."]}}